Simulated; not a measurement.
{"formula": "MgZr5In4", "space_group": "P4/mmm", "property": "optical response and colour of a metal", "method": {"name": "r²SCAN", "program": "dft", "known_error": "In our tests on 21 metals, its reflectance near 633 nm missed the measured one by 4 percentage points in the median, but by 19 to 28 in copper, TiN and AuAl₂, and in an earlier test by 38 in VN."}, "notes": ["The spectrum is that of independent particles, without local fields or spin–orbit coupling. The free electrons' damping isn't calculated, but taken as 0.1 eV. The transitions between bands are smeared by 0.1 eV, and their lifetimes, which would smooth peaks and dips, are left out.", "A reflectance is a flat surface's at normal incidence, and the colour is that of its mirror reflection in daylight. They and ε are means over polarisations. The film is free-standing and has that mean ε, and the sunlight is AM1.5G. The sphere is far smaller than the wavelength, and a value for a range is a mean over photon energy.", "These are the figures of the magnetic order that is given, and can change much with that order. The plasma energy and colour can be far off if the moments are false.", "The lowest plasmon is taken as the first energy at which ε₁ rises through zero with an ε₂ under 2, or under 5 if that zero is sharp. The strongest peak of energy loss can lie far higher. Over 8 eV ε₁ often grazes zero, so the plasmon can be many eV wide, and another zero could have counted. Its energy hasn't been tested against measurement."], "caution": "The crystal's structure or ground state is in some doubt; see the notes after the results.", "structure": {"cell": {"a": 3.136, "c": 22.447}, "sites": [["Mg", "1a", 0, 0, 0], ["Zr", "1d", 0.5, 0.5, 0.5], ["Zr", "2h", 0.5, 0.5, 0.1045], ["Zr", "2h", 0.5, 0.5, 0.3009], ["In", "2g", 0, 0, 0.2022], ["In", "2g", 0, 0, 0.4005]], "relaxed_in": "r²SCAN", "starting_structure": "a calculated one from the Alexandria database"}, "values": {"unscreened_plasma_energy_of_free_electrons_eV": 4.19, "least_unscreened_plasma_energy_over_polarisations_eV": 2.66, "polarisation_of_plasmon_and_onset": "across c", "lowest_plasmon_eV": 14.27, "interband_onset_eV": null, "reflectance_percent": {"450 nm": 47, "550 nm": 46, "633 nm": 47, "650 nm": 47}, "permittivity_at_633_nm": {"ε1": 2.9, "ε2": 16}, "interband_ε2": {"0.5 eV": 54, "0.75 eV": 32, "1 eV": 25, "1.25 eV": 18, "1.5 eV": 16, "2 eV": 15, "3 eV": 15, "5 eV": 11}, "colour_CIELAB": {"L*": 73, "a*": 2, "b*": -1, "C*": 2}, "sunlight_absorbed_by_an_opaque_piece_percent": 46, "daylight_through_a_10_nm_film_percent": 29, "width_of_hyperbolic_range_eV": 0.0, "absorption_of_a_small_sphere_in_water_um2_per_um3": {"400 to 700 nm": 15, "700 to 1350 nm": 7.3}, "mean_interband_ε2_from_800_to_2500_nm": 26}, "ground_state": {"method": "r²SCAN", "program": "dft", "energy_above_hull_meV_per_atom": 49, "magnetic_order": "ferromagnetic", "kind_of_order_is_decided_in_this_method": false}, "notes_on_the_results": {"notes": ["The free electrons' plasma energy is 4.19 eV (4.8 across c and 2.7 along c). The plasmon is given for light polarised across c, where the crystal conducts best. That polarisation's ε₁ first rises through zero at 1.65 eV, but with an ε₂ of 15 that is too damped to count as a plasmon. The lowest zero that is sharp, or has little loss, is the plasmon at 14.27 eV.", "For light polarised across c, the ε₂ of the transitions between bands is already over 1 at 0.3 eV, the lowest energy that is looked at, so no onset is given. A clear window, in which it stays under 1 just above the plasmon, is looked for only where the plasmon lies under 5 eV.", "At 633 nm, depending on the polarisation, it reflects 46% across c and 48% along c, a contrast of 2 points.", "The absorption of a small sphere of it in water has no strong, clear peak between 0.5 and 5 eV, but rises to 43 μm² per μm³ by 5 eV. The sphere's plasmon needs ε₁ near −3.5 and a small ε₂.", "From 4.59 eV to 5.74 eV, ε₁ is negative for one polarisation and positive for another, and that is the widest of several such stretches. But to count as hyperbolic it has to be larger in size than ε₂ in both, and no such range is 0.05 eV wide. Within that stretch it comes nearest at 5.07 eV, where ε is −3.1 + 13i across c and 2.1 + 9.0i along c.", "The remaining notes are on the crystal's structure and ground state.", "The magnetic order is undecided, since the lowest states are too close to rank with confidence. DFT often gives a metal weak moments that the real one lacks, so this one's may not be real."]}, "run_times": {"this_property": ["r²SCAN single point with independent-particle optics (10 atoms, 484 k-points, 242-point k-mesh for the optics, 152 bands, k·p interpolation between the k-points, spin-polarised): 71 s on 16 vCPUs (AMD EPYC)."]}}